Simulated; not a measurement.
{"formula": "Mn2VSi", "space_group": "Fm-3m", "property": "relaxed structure and formation energy", "method": {"name": "r²SCAN", "program": "dft", "known_error": "On magnetic metals in our tests, it missed measured formation enthalpies by 0.08 eV per atom and volumes by 2% on average. Its competing phases and elements may have used one too. Put on one zero, their energies agreed within 0.13 meV per atom in nine of ten, but about one magnetic run in fifty ended in another state."}, "notes": ["A learned potential took the relaxation's first steps, and DFT finished it. No distortion of lower symmetry was looked for, except any that an order of spins or orbitals brings, so the crystal may be unstable against one.", "The hull is built from a list of measured and predicted phases of these elements, in the same method. Most of those were relaxed by a learned potential and then loosely by DFT, which in a few left the potential's cell as it was.", "In our tests the cohesive energies of 22 transition metals missed by 0.4 eV per atom on average, and a compound carries its elements' errors in proportion.", "The states at the Fermi level are averaged over about 0.1 eV.", "Our list of phases has no other structure of this formula, so none was compared.", "The relaxed crystal is itself among the listed phases, one from the Materials Project.", "r²SCAN can give a metal moments that are too large, or that the real one lacks, and can choose the wrong order."], "structure": {"cell": {"a": 5.63}, "sites": [["Mn", "8c", 0.25, 0.25, 0.25], ["V", "4a", 0, 0, 0], ["Si", "4b", 0.5, 0.5, 0.5]], "relaxed_in": "r²SCAN", "before_relaxation": {"source": "a calculated one from the Open Quantum Materials Database", "space_group": "Fm-3m", "cell": {"a": 5.64}, "sites": [["Mn", "8c", 0.25, 0.25, 0.25], ["V", "4a", 0, 0, 0], ["Si", "4b", 0.5, 0.5, 0.5]]}}, "values": {"formation_energy_eV_per_atom": -0.402, "energy_above_hull_meV_per_atom": 0, "cohesive_energy_eV_per_atom": 4.35, "band_gap_eV": 0.0, "states_at_fermi_level_per_eV_per_atom": 0.44, "unenhanced_sommerfeld_coefficient_mJ_per_K2_per_mol_of_atoms": 1.04, "density_g_per_cm3": 7.03, "volume_Å3_per_atom": 11.15, "magnetic_order": "ferrimagnetic", "kind_of_order_is_decided_in_this_method": true, "net_moment_μB_per_formula_unit": 1.0, "dimensions_of_bonding": 3, "is_polar": false, "nearest_neighbours_Å": {"Mn–Si": 2.44, "Mn–V": 2.44}, "neighbours": {"Mn": "4 V at 2.44 Å, 4 Si at 2.44 Å and 6 Mn at 2.82 Å", "V": "8 Mn at 2.44 Å and 6 Si at 2.82 Å", "Si": "8 Mn at 2.44 Å and 6 V at 2.82 Å"}, "shortest_distances_of_other_pairs_Å": {"V–V": 3.98, "Si–Si": 3.98}, "lowest_mixture_of_other_formulas": [{"formula": "Mn3Si", "space_group": "I4/mmm", "share_of_atoms": 0.5, "formation_energy_eV_per_atom": -0.283, "structure_is_from": "our own calculations"}, {"formula": "V5Si3", "space_group": "I4/mcm", "share_of_atoms": 0.25, "formation_energy_eV_per_atom": -0.622, "structure_is_from": "the Materials Project"}, {"formula": "V3Mn4Si", "space_group": "R-3m", "share_of_atoms": 0.25, "formation_energy_eV_per_atom": -0.331, "structure_is_by_analogy": true}], "energy_above_that_mixture_meV_per_atom": -22}, "notes_on_the_results": {"notes": ["The formation energy is relative to antiferromagnetic δ-Mn (lower in r²SCAN than its usual form), bcc V and diamond Si."]}, "run_times": {"relaxation_and_ground_state": ["The learned potential PET-OMat, first guess at the structure, which DFT may not use (4 atoms): 9 s on 4 vCPUs (AMD EPYC).", "r²SCAN single point, 4 runs (4 atoms, spin-polarised): from 12 s to 31 s (both of those: 1,024 k-points, light settings) on 4 vCPUs (AMD EPYC), summing to 93 s.", "r²SCAN relaxation (4 atoms, 1,024 k-points, spin-polarised, 5 steps): 12 s on 4 vCPUs (AMD EPYC).", "r²SCAN relaxation (4 atoms, 17×17×17 k-mesh, spin-polarised, 4 steps): 9 s on 16 vCPUs (AMD EPYC).", "r²SCAN single point, 10 runs (light settings): from 5 s (4 atoms, 1,024 k-points, spin-polarised) to 17 s (8 atoms, 512 k-points, spin-polarised) on 4 vCPUs (AMD EPYC), summing to 95 s.", "r²SCAN single point with band energies, 3 runs (4 atoms, 17×17×17 k-mesh, spin-polarised): from 12 s (bands at 11 k-points) to 16 s (bands at 177 k-points) on 4 vCPUs (AMD EPYC), summing to 43 s.", "Together these used 19 vCPU-minutes."]}}